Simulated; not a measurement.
{"fragment": "SiH3SiHSiH3", "formula": "Si3H7", "covered_by": "Ru*, 16 in the cell, or 16.5 a nm²", "face": "CsCl-type RuSi(110)", "about": "Part of a network of reactions for the thermal atomic layer deposition of RuSi on itself. The slab was cut from the crystal at rev-vdW-DF2's lattice (a = 2.931 Å), and is 6.3 Å thick, with its lowest 50% of atoms held and Ru and Si outermost. In rev-vdW-DF2 it had the lowest surface energy of 8 endings of 5 low-index faces that aren't polar, each in its smallest cell, at chemical potentials midway between those of the film's equilibria with its two neighbouring solids. In rev-vdW-DF2's tests of this slab with Cl, CO and an adatom, a finer k-mesh than the energies' moved an energy of adsorption by up to 0.03 eV (1.5%), a wider cell (where the site was the same) by 0.02 eV (1.1%), and more held layers by 0.04 eV (2.2%), where the percentages are of those energies' mean size. The film is taken to be this form of the crystal, though it may grow in another, or be amorphous.", "method": "Plane-wave PAW DFT in our DFT code. rev-vdW-DF2 made the structures and vibrations, from starts that learned potentials proposed, and r²SCAN+rVV10, optB88-vdW and RPBE are single points on those structures. optB88-vdW is close kin to rev-vdW-DF2, so their agreement shows little. RPBE has no dispersion, so it binds large fragments too weakly, to the slab and to each other. A star marks what is adsorbed. Energies are electronic, with no zero-point energy unless they say so. PET-MAD ran with D3 dispersion. The slab is Ru32Si32, with its lowest 32 atoms held, in a cell of 0.97 nm² by 25 Å, with a dipole correction. Its k-mesh is 2×2 shifted for structures and 3×3 for energies, which are extrapolated from a Gaussian smearing of 0.2 eV. Each energy had a search for lower electronic states. rev-vdW-DF2's also tested for a magnet, and the other methods have spin only where it found one. But r²SCAN+rVV10, which favours magnets, was tried with spin on this layer in any case. In a bond or a structure the slab's atoms are marked (s) and the layer's (l), and z is from the slab's highest atom under the layer alone. Atoms count as bonded within 1.22 times the sum of their covalent radii plus 0.1 Å, and hollows of different stacking aren't told apart. The layer serves as the surface. Its atoms stay near their places in the lowest arrangement found in which all touch the slab, and none of the slab's moves by over about 1.8 Å. Each energy is taken against that layer alone. Whatever the equation names is added to the whole layer. Whether such a layer would form, or last at a process's temperature, isn't tested here.", "the_layer_alone_in_rev-vdW-DF2": {"copies_by_their_bonds": {"Ru to 2 Ru and 2 Si": 8, "Ru to 2 Ru": 8}, "contacts_of_bonding_length_between_copies": {"Ru–Ru": 44}}, "known_errors": ["Against 9 binding energies of H, O and small molecules on Ru, Rh and Ir, derived from measurements, the mean absolute error was 0.33 eV (29% of the mean size) in rev-vdW-DF2, 0.49 (43%) in r²SCAN+rVV10, 0.33 (29%) in optB88-vdW and 0.29 (25%) in RPBE. In rev-vdW-DF2, all of them were too strong. RPBE's error is mostly that of NH₃ and two alkanes, which it binds too weakly or not at all. In rev-vdW-DF2, 7 differences between them of over 0.2 eV (0.61 on average) were 25% off, and 100% had the right sign. So rev-vdW-DF2 missed our pass mark (0.2 eV and 25%, with differences under 50% off and 85% right in sign). Trends between faces are barely tested. No measured case had a halogen, a precursor or a large ligand, or was on Mo or a compound.", "That check is of clean faces. Among spectators only two values were checked, water's binding among O on Ru and CO's barrier to burning among O on Rh (with 0.44 of a layer, against the measured 0.5), and the mean absolute error was 0.18 eV (20% of the mean size) in rev-vdW-DF2, 0.33 (37%) in r²SCAN+rVV10, 0.18 (21%) in optB88-vdW and 0.27 (30%) in RPBE. These are too few for a pass.", "A lower arrangement may exist. A fragment that is no step's reactant has seldom had such a start.", "Of 161 random states and tops on covered faces, a search twice as long from another seed found one lower by over 0.1 eV for 29 (18%), by 1.12 eV at most, and only a higher one for 25. It found one for 1 of the 2 that had none.", "In 14 random cases with no spin in the narrower cells, VASP's r²SCAN+rVV10 gave the saddles' heights over their two ends within 0.008 eV of this program's on average (1.0% of their mean size), and 0.04 eV at worst."], "search": "The learned potential PET-MAD relaxed 112 starts. Another learned potential relaxed the lowest again, with more starts. DFT relaxed 2 of the proposed structures.", "outcome": "No minimum was found in which it and the layer both stay whole. In rev-vdW-DF2 the lowest of the starts that broke gave 3 SiH* + 4 H*.", "run_times": ["a search for a fragment's layers with the learned potential PET-MAD (84 atoms): 1,444 s on 16 vCPUs (AMD EPYC).", "anneals by molecular dynamics, and relaxations with a learned potential, and not DFT (80 atoms): 125 s on one shared H100.", "relaxations with a learned potential, and not DFT, 2 runs (80 to 90 atoms): 1 to 15 s each on one shared H100.", "rev-vdW-DF2 relaxation of a slab in our DFT code, 6 runs (80 to 90 atoms): 180 to 390 s each on 16 vCPUs (AMD EPYC, Intel Xeon).", "rev-vdW-DF2 single point on a slab in our DFT code, with a search for lower electronic states, 3 runs (80 atoms): 61 to 293 s each on 16 vCPUs (AMD EPYC, Intel Xeon).", "a search for a fragment's poses with the learned potential PET-MAD (90 atoms): 593 s on 16 vCPUs (AMD EPYC).", "r²SCAN+rVV10 single point on a slab in our DFT code, with a search for lower electronic states, 2 runs (80 atoms): 137 to 1,799 s each on 16 vCPUs (AMD EPYC).", "optB88-vdW single point on a slab in our DFT code, with a search for lower electronic states (80 atoms): 104 s on 16 vCPUs (Intel Xeon).", "RPBE single point on a slab in our DFT code, with a search for lower electronic states (80 atoms): 57 s on 16 vCPUs (Intel Xeon)."]}